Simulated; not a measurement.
{"formula": "Sm3MnAlS7", "space_group": "P6_3", "property": "relaxed structure and formation energy", "method": {"name": "r²SCAN", "program": "our DFT code", "known_error": "On compounds of trivalent lanthanides with 4f in the core in our tests, it missed measured volumes by 1.5% and five formation enthalpies by 0.1 eV per atom on average. Its competing phases and elements may have used one too. Put on one zero, their energies agreed within 0.13 meV per atom in nine of ten, but about one magnetic run in fifty ended in another state."}, "notes": ["A learned potential took the relaxation's first steps, and DFT finished it. No distortion of lower symmetry was looked for, except any that an order of spins or orbitals brings, so the crystal may be unstable against one.", "The hull is built from a list of measured and predicted phases of these elements, in the same method. Most of those were relaxed by a learned potential and then loosely by DFT, which in a few left the potential's cell as it was.", "A label such as S1 counts that element's sites, in the structure's order.", "Our list of phases has no other structure of this formula, so none was compared.", "Sm is calculated as trivalent, with its 4f electrons held in the core, so their moment and levels are left out. Its PAW file is pslibrary's, regenerated with an added f projector that was set by agreement with VASP.", "Holding 4f in the core leaves false steps in formation energy from one lanthanide to the next. The energy above the hull mostly cancels these steps. A frozen 4f shell overstates the lanthanides' contraction. In our r²SCAN tests against measured cells, insulators' volumes were typically 2% too large with Pr or Nd and 1 to 2% too small with Dy to Tm, against 0.5% too large with Y, La or Lu. Sm's empty 4f level may really lie below the conduction band, and narrow the gap.", "r²SCAN can choose the wrong magnetic order, or give one to a crystal that really has none."], "caution": "Some of these results are doubtful; see the notes after them.", "values": {"formation_energy_eV_per_atom": -1.973, "energy_above_hull_meV_per_atom": 0, "band_gap_eV": 1.86, "gap_is_direct": false, "least_direct_gap_eV": 1.96, "density_g_per_cm3": 4.86, "volume_Å3_per_atom": 21.58, "magnetic_order_without_4f_moments": "antiferromagnetic", "kind_of_order_is_decided_in_this_method": true, "net_moment_without_4f_moments_μB_per_formula_unit": 0.0, "dimensions_of_bonding": 3, "is_polar": true, "nearest_neighbours_Å": {"Al–S": 2.23, "Mn–S": 2.52, "Sm–S": 2.8}, "neighbours": {"Sm": "7 S at 2.80 to 3.03 Å and 1 Mn at 3.46 Å [1 more S at 3.74 Å]", "Mn": "6 S (3 at 2.52 and 3 at 2.62 Å), 2 Mn at 3.08 Å and 3 Sm at 3.46 Å [MnS₆ octahedron, angles 85 to 92°]", "Al": "4 S (1 at 2.23 and 3 at 2.25 Å) [AlS₄ tetrahedron, angles 104 to 114°]", "S1": "1 Al at 2.23 Å and 3 Sm at 2.82 Å", "S2": "1 Al at 2.25 Å and 3 Sm (1 at 2.80, 1 at 2.89 and 1 at 3.03 Å)", "S3": "2 Mn at 2.52 and 2.62 Å and 3 Sm (1 at 2.85, 1 at 2.88 and 1 at 2.93 Å)"}, "shortest_distances_of_other_pairs_Å": {"Sm–Al": 3.6}, "lowest_mixture_of_other_formulas": [{"formula": "Sm3AlS6", "space_group": "Cmc2_1", "share_of_atoms": 0.833, "formation_energy_eV_per_atom": -2.139, "structure_is_from": "Alexandria"}, {"formula": "MnS", "space_group": "F-43m", "share_of_atoms": 0.167, "formation_energy_eV_per_atom": -1.12, "structure_is_from": "the Materials Project"}], "energy_above_that_mixture_meV_per_atom": -4}, "structure": {"cell": {"a": 9.856, "c": 6.156}, "sites": [["Sm", "6c", 0.15, 0.3784, 0], ["Mn", "2a", 0, 0, 0.3104], ["Al", "2b", "1/3", "2/3", 0.4221], ["S", "2b", "1/3", "2/3", 0.784], ["S", "6c", 0.0954, 0.5745, 0.2715], ["S", "6c", 0.0991, 0.2397, 0.5751]], "relaxed_in": "r²SCAN", "before_relaxation": {"source": "a calculated one from the Materials Project", "space_group": "P6_3", "cell": {"a": 9.866, "c": 6.144}, "sites": [["Sm", "6c", 0.1492, 0.3776, 0], ["Mn", "2a", 0, 0, 0.2923], ["Al", "2b", "1/3", "2/3", 0.4227], ["S", "2b", "1/3", "2/3", 0.7874], ["S", "6c", 0.0951, 0.5744, 0.2715], ["S", "6c", 0.0987, 0.2416, 0.567]]}}, "notes_on_the_results": {"notes": ["Through its 7 S, Sm shares a face with 1 Mn, edges with 4 Sm, 1 Mn and 1 Al, and corners with 6 Sm, 1 Mn and 2 Al. Through its 6 S, Mn shares faces with 3 Sm and 2 Mn, edges with 3 Sm, and corners with 3 Sm. Through its 4 S, Al shares edges with 3 Sm, and corners with 6 Sm.", "The formation energy is relative to rhombohedral Sm, antiferromagnetic δ-Mn (lower in r²SCAN than its usual form), fcc Al and orthorhombic S₈.", "The MnS in the mixture lies 45 meV per atom below its usual form, which is in space group Fm-3m (COD 9008675).", "The relaxed crystal is itself among the listed phases, one from the Materials Project, and the Materials Project or the COD lists a sample in its space group.", "The band gap is indirect, from A to a point near k = (0.3, 0.34, 0.41). The least direct gap lies at a point near k = (0.32, 0.1, 0.42). Here k is in the reciprocal axes of the conventional cell.", "Without a U, the gap in r²SCAN of a compound with moments on an open d shell can be several times too narrow."]}, "run_times": {"relaxation_and_ground_state": ["The learned potential PET-OMat, first guess at the structure, which DFT may not use (24 atoms): 12 s on 4 vCPUs (AMD EPYC).", "Our DFT code, r²SCAN single point, 2 runs (24 atoms, 36 k-points, spin-polarised): 28 s and 28 s (light settings) on 4 vCPUs (AMD EPYC).", "Our DFT code, r²SCAN single point, 8 runs (spin-polarised): from 12 s (24 atoms, 4×4×4 k-mesh, light settings) to 57 s (48 atoms, 32 k-points, light settings) on 16 vCPUs (AMD EPYC), summing to 4.7 min.", "Our DFT code, r²SCAN relaxation, 2 runs (24 atoms, 36 k-points, spin-polarised): 28 s (5 steps) and 35 s (6 steps) on 16 vCPUs (AMD EPYC).", "Our DFT code, r²SCAN single point with band energies, 5 runs (24 atoms, 96 k-points, spin-polarised): from 37 s (bands at 21 k-points) to 76 s (bands at 66 k-points) on 16 vCPUs (AMD EPYC), summing to 4.9 min.", "Together these used 2.9 vCPU-hours."]}}